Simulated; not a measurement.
{"formula": "Cu2ZnGeSe4", "space_group": "I-4", "property": "cell", "units": {"volume": "Å³ per atom", "a": "Å", "c": "Å"}, "notes": ["A calculated cell leaves out zero-point and thermal expansion, unless its method names them.", "The starting structure is a calculated one from the Open Quantum Materials Database, with 8 atoms in the primitive cell.", "A method without structure_from relaxed the crystal itself. Its time sums all of its runs on this crystal, with any search of magnetic orders. A method with structure_from starts from that ground state, whose runs its time leaves out, and so does one with relaxed_again_from, which then relaxes the crystal by its own method. Runs on elements and free atoms, which many crystals share, are mostly left out too. Machines differ, so like runs' times can differ severalfold. K-points are counted before symmetry."], "calculated": {"the local density approximation": [{"method": "LDA", "program": "our DFT code", "values": {"volume": 20.69, "a": 5.499, "c": 10.947}, "vCPU_hours": 0.27, "longest_run": "Our DFT code, LDA single point with band energies (8 atoms, 245 k-points, bands at 194 k-points): 37 s on 4 vCPUs (AMD EPYC)"}], "GGAs": [{"method": "AM05", "program": "VASP 6.6.1", "values": {"volume": 21.56, "a": 5.579, "c": 11.081}}, {"method": "BLYP", "program": "our DFT code", "values": {"volume": 24.15, "a": 5.793, "c": 11.514}, "vCPU_hours": 0.26, "longest_run": "Our DFT code, BLYP single point with band energies (8 atoms, 245 k-points, bands at 150 k-points): 32 s on 4 vCPUs (AMD EPYC)"}, {"method": "PBE", "program": "VASP 6.6.1", "values": {"volume": 22.63, "a": 5.669, "c": 11.266}}, {"method": "PBE", "program": "our DFT code", "values": {"volume": 22.58, "a": 5.663, "c": 11.267}, "vCPU_hours": 0.51, "longest_run": "Our DFT code, PBE single point with band energies (8 atoms, 245 k-points, bands at 642 k-points): 76 s on 16 vCPUs (Intel Xeon)"}, {"method": "PBEsol", "program": "our DFT code", "values": {"volume": 21.39, "a": 5.561, "c": 11.066}, "vCPU_hours": 0.36, "longest_run": "Our DFT code, PBEsol single point with band energies (8 atoms, 245 k-points, bands at 643 k-points): 41 s on 16 vCPUs (AMD EPYC)"}, {"method": "PBEsol", "program": "VASP 6.6.1", "values": {"volume": 21.52, "a": 5.573, "c": 11.085}}, {"method": "revPBE", "program": "our DFT code", "values": {"volume": 23.21, "a": 5.719, "c": 11.358}, "vCPU_hours": 0.29, "longest_run": "Our DFT code, revPBE relaxation (8 atoms, 245 k-points, 5 steps): 31 s on 4 vCPUs (AMD EPYC)"}, {"method": "RPBE", "program": "our DFT code", "values": {"volume": 23.48, "a": 5.74, "c": 11.4}, "vCPU_hours": 0.32, "longest_run": "Our DFT code, RPBE single point with band energies (8 atoms, 245 k-points, bands at 150 k-points): 36 s on 4 vCPUs (AMD EPYC)"}], "GGAs with dispersion forces": [{"method": "BEEF-vdW", "program": "VASP 6.6.1", "values": {"volume": 23.24, "a": 5.726, "c": 11.343}}, {"method": "optB86b-vdW", "program": "VASP 6.6.1", "values": {"volume": 22.11, "a": 5.63, "c": 11.163}}, {"method": "optB88-vdW", "program": "VASP 6.6.1", "values": {"volume": 22.57, "a": 5.669, "c": 11.239}}, {"method": "PBE+D3", "program": "our DFT code", "values": {"volume": 21.63, "a": 5.584, "c": 11.099}, "vCPU_hours": 0.34, "longest_run": "Our DFT code, PBE+D3 single point with band energies (8 atoms, 245 k-points, bands at 168 k-points): 37 s on 4 vCPUs (AMD EPYC)"}, {"method": "rev-vdW-DF2", "program": "VASP 6.6.1", "values": {"volume": 22.2, "a": 5.637, "c": 11.178}}, {"method": "revPBE+D3", "program": "our DFT code", "values": {"volume": 21.26, "a": 5.552, "c": 11.031}, "vCPU_hours": 0.19, "longest_run": "Our DFT code, revPBE+D3 single point with band energies (8 atoms, 245 k-points, bands at 168 k-points): 33 s on 4 vCPUs (AMD EPYC)"}, {"method": "rVV10", "program": "VASP 6.6.1", "values": {"volume": 23.09, "a": 5.709, "c": 11.332}}, {"method": "vdW-DF-cx", "program": "VASP 6.6.1", "values": {"volume": 21.73, "a": 5.597, "c": 11.1}}, {"method": "vdW-DF2", "program": "VASP 6.6.1", "values": {"volume": 25.01, "a": 5.862, "c": 11.647}}, {"method": "vdW-DF3-opt2", "program": "VASP 6.6.1", "values": {"volume": 22.08, "a": 5.627, "c": 11.158}}], "meta-GGAs": [{"method": "LAK", "program": "VASP 6.6.1", "values": {"volume": 22.97, "a": 5.708, "c": 11.281}}, {"method": "MS2", "program": "VASP 6.6.1", "values": {"volume": 21.49, "a": 5.574, "c": 11.069}}, {"method": "OFR2", "program": "VASP 6.6.1", "values": {"volume": 21.34, "a": 5.559, "c": 11.045}}, {"method": "revTPSS", "program": "VASP 6.6.1", "values": {"volume": 21.79, "a": 5.601, "c": 11.113}}, {"method": "r²SCAN", "program": "our DFT code", "values": {"volume": 21.77, "a": 5.599, "c": 11.109}, "vCPU_hours": 0.14, "longest_run": "Our DFT code, r²SCAN single point (8 atoms, 256 k-points): 19 s on 4 vCPUs (AMD EPYC)"}, {"method": "r²SCAN", "program": "VASP 6.6.1", "values": {"volume": 21.77, "a": 5.599, "c": 11.109}}, {"method": "r²SCAN", "program": "ABINIT 10.8.3", "values": {"volume": 21.82, "a": 5.603, "c": 11.118}}, {"method": "r²SCAN+D3", "program": "our DFT code", "values": {"volume": 21.39, "a": 5.567, "c": 11.043}, "vCPU_hours": 0.14, "longest_run": "Our DFT code, r²SCAN+D3 single point with band energies (8 atoms, 128 k-points, bands at 126 k-points): 28 s on 4 vCPUs (AMD EPYC)"}, {"method": "r²SCAN+D4", "program": "our DFT code", "values": {"volume": 21.5, "a": 5.576, "c": 11.063}, "vCPU_hours": 0.15, "longest_run": "Our DFT code, r²SCAN+D4 single point with band energies (8 atoms, 128 k-points, bands at 126 k-points): 29 s on 4 vCPUs (AMD EPYC)"}, {"method": "r²SCAN+rVV10", "program": "our DFT code", "values": {"volume": 21.47, "a": 5.573, "c": 11.058}, "vCPU_hours": 0.15, "longest_run": "Our DFT code, r²SCAN+rVV10 single point (8 atoms, 256 k-points): 13 s on 4 vCPUs (AMD EPYC)"}, {"method": "r²SCAN-L", "program": "VASP 6.6.1", "values": {"volume": 22.07, "a": 5.626, "c": 11.158}}, {"method": "SCAN", "program": "VASP 6.6.1", "values": {"volume": 21.62, "a": 5.586, "c": 11.09}}], "hybrid functionals": [{"method": "B3LYP", "program": "our DFT code", "values": {"volume": 23.33, "a": 5.743, "c": 11.316}, "vCPU_hours": 1.3, "longest_run": "Our DFT code, B3LYP single point (8 atoms, 4×4×4 k-mesh, spin-polarised): 62 s on 16 vCPUs (AMD EPYC)"}, {"method": "HSE06", "program": "our DFT code", "values": {"volume": 22.14, "a": 5.64, "c": 11.136}, "vCPU_hours": 1.9, "longest_run": "Our DFT code, HSE06 relaxation (8 atoms, 4×4×4 k-mesh, 4 steps): 3.4 min on 16 vCPUs (AMD EPYC)"}, {"method": "HSE06+D3", "program": "our DFT code", "values": {"volume": 21.11, "a": 5.549, "c": 10.969}, "vCPU_hours": 2.2, "longest_run": "Our DFT code, HSE06+D3 relaxation (8 atoms, 4×4×4 k-mesh, 4 steps): 4.4 min on 16 vCPUs (Intel Xeon)"}, {"method": "HSEsol", "program": "our DFT code", "values": {"volume": 21.31, "a": 5.566, "c": 11.008}, "vCPU_hours": 2.2, "longest_run": "Our DFT code, HSEsol relaxation (8 atoms, 4×4×4 k-mesh, 4 steps): 2.8 min on 16 vCPUs (AMD EPYC)"}, {"method": "PBE0", "program": "our DFT code", "values": {"volume": 22.09, "a": 5.639, "c": 11.112}, "vCPU_hours": 1.4, "longest_run": "Our DFT code, PBE0 single point (8 atoms, 4×4×4 k-mesh, spin-polarised): 74 s on 16 vCPUs (AMD EPYC)"}, {"method": "r²SCAN0", "program": "our DFT code", "values": {"volume": 21.71, "a": 5.611, "c": 11.033}, "vCPU_hours": 1.5, "longest_run": "Our DFT code, r²SCAN0 single point (8 atoms, 4×4×4 k-mesh, spin-polarised): 87 s on 16 vCPUs (AMD EPYC)"}, {"method": "r²SCANh", "program": "our DFT code", "values": {"volume": 21.73, "a": 5.598, "c": 11.093}, "vCPU_hours": 1.4, "longest_run": "Our DFT code, r²SCANh single point (8 atoms, 4×4×4 k-mesh, spin-polarised): 87 s on 16 vCPUs (AMD EPYC)"}]}}